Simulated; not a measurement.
{"material": "amorphous Si₀.₈Al₀.₂O₁.₉ on monolayer WSe₂", "family": "amorphous insulators on monolayer channels", "design": {"channel": "WSe2", "host": "Si", "guest": "Al", "share": 0.2, "nitrogen": 0}, "what": "band alignment of amorphous Si₀.₈Al₀.₂O₁.₉ and monolayer WSe₂, as the mean of 16 stacks", "method": "A stack is periodic, with one perfect trigonal prismatic sheet of 12 formula units between the two faces of a film of the insulator. The film was melted and quenched alone by the learned potential PET-MAD, with every mass set to 25 u, and four hydrogens on each face, which extra anions balance (two H₂O in an oxide). Restraints kept it within 21 Å, the anions apart, and each hydrogen on an anion near its face. That potential, with D3's dispersion, laid the sheet on the film and set the stack's height. Then r²SCAN+rVV10 relaxed its atoms for up to about eight steps at Γ, and r²SCAN at one other k-point lined up the sheet and the film's middle by the potentials at their atoms. The insulator's edges are medians over 6 cells of the glass alone, which PET-MAD quenched and r²SCAN relaxed. They are from PBE0 with 1/ε∞ of exact exchange, in one snapshot of PET-MAD's zero-point and 300 K vibrations. The sheet is cut from the 2H crystal, as r²SCAN+rVV10 relaxes that. Its edges are the free sheet's in HSE06, each moved as spin–orbit coupling moves r²SCAN's. The code is our DFT code, but for the crystal, the spin–orbit shifts and the glass's ε∞, which are VASP's. The optical permittivity is from r²SCAN in VASP.", "check_against_measurements": {"summary": "This method failed its check, against 20 barriers for holes by photoemission on MoS₂ and WS₂ of one or more layers. A change of insulator was 1.31 eV off (root mean square), where 0.5 was allowed and predicting no change gives 1.28. The values were 1.0 eV off, and the worst, one each of TiO₂ and ZnO, 2.5 eV. Three changes of channel on silica were 0.95 eV off, against 0.57. Six conduction edges by internal photoemission were from 0.4 eV too low to 1.4 eV too high. These figures are from before hydrogen was tethered to the anions in the melt. The channel's gap, which the barrier for electrons subtracts, is unchecked, as are the density, the permittivity and the bonds.", "properties": {}}, "caveats": ["The barriers rest on the dipoles of the film's faces, which the potential and the assumed amount of hydrogen set, and the standard errors leave that out. The potential feels no long-range field, and nothing keeps a film unpolarised. So a stack's barriers are for the film's middle, between faces whose own can differ by 2 eV. An insulator that is grown on a sheet may meet it quite differently, and its screening of the sheet's gap isn't included.", "A stack has a gap if r²SCAN gives it over 0.3 eV at its one k-point. The others are averaged in, and the mean is unsound if they are the majority.", "By our own rule, a cell is partly crystallised if its cations' strongest Bragg peak is over half a perfect crystal's. Glassy ones have 0.15 to 0.4 of it, and some lie between.", "The hybrid's gaps of these glasses can miss those of real films by about 2 eV either way. Silica's is 9.9 eV against a measured 8.9 (Afanas'ev and Stesmans, 2000).", "The quick quench leaves defects in some films, such as molecules of water, or silicon with under four anions."], "against_photoemission": "This very pair wasn't compared. In the check's SiO₂ on multilayer WSe₂, the insulator's conduction edge over the channel's valence edge is 0.41 eV below one group's measured value. This design may miss by another amount.", "percent_of_stacks_with_a_gap": 100.0, "channel_gap_ev": 1.763, "values": {"electron_barrier_ev": 1.92, "hole_barrier_ev": 5.294, "insulator_gap_ev": 8.977, "density_g_cm3": 2.261, "optical_permittivity": 2.173}, "standard_errors_of_sampling": {"electron_barrier_ev": 0.188, "hole_barrier_ev": 0.179, "insulator_gap_ev": 0.118, "density_g_cm3": 0.059, "optical_permittivity": 0.037}, "standard_deviation_between_stacks_ev": 0.689, "with_the_glass_edges_from": {"r2scan": {"electron_barrier_ev": 0.867, "hole_barrier_ev": 2.762}, "hse06": {"electron_barrier_ev": 1.112, "hole_barrier_ev": 3.641}, "dielectric_dependent_pbe0_at_rest": {"electron_barrier_ev": 2.129, "hole_barrier_ev": 5.509}}, "partly_crystallised_but_counted_with_the_rest": {"stacks": "0 of 16", "cells_of_the_glass": "0 of 6"}, "estimate_for_four_sheets": {"how": "No such stack was calculated. Four free sheets' edges are placed by the potentials at their outermost sheet's atoms, in the monolayer's line-up. They are from a 6×6 k-mesh, which can widen the gap by about 0.1 eV.", "electron_barrier_ev": 2.036, "hole_barrier_ev": 5.351, "channel_gap_ev": 1.59}, "definitions": "The barrier for holes is the channel's valence edge less the insulator's, and that for electrons is the insulator's conduction edge less the channel's. By our own rule, the glass's valence edge passes over one filled level for every 20 anions, which in oxides usually puts it 0.2 to 0.7 eV under the highest, and with nitrogen can put it further. Its conduction edge passes over up to as many empty levels that are spread over fewer than ten atoms.", "run_times": ["r²SCAN and HSE06 on the channel in our DFT code, 2 runs (3 to 12 atoms): 24 to 45 s each on 16 vCPUs (AMD EPYC, Intel Xeon).", "melt, quench and vibrations of the glass with PET-MAD, 6 runs (116 atoms): 2,184 to 2,346 s each on 4 vCPUs (AMD EPYC).", "r²SCAN relaxation of the glass in our DFT code, 6 runs (116 atoms): 107 to 225 s each on 16 vCPUs (AMD EPYC, Intel Xeon).", "levels of the glass in our DFT code, once with HSE06 and twice with dielectric-dependent PBE0, 6 runs (116 atoms): 189 to 423 s each on 16 vCPUs (AMD EPYC).", "melt and quench of the film with PET-MAD, 16 runs (157 atoms): 2,177 to 3,056 s each on 4 vCPUs (AMD EPYC).", "relaxation of the sheet on the film with PET-MAD and D3, 16 runs (193 atoms): 423 to 910 s each on 4 vCPUs (AMD EPYC).", "r²SCAN+rVV10 relaxation of the stack in our DFT code, 16 runs (193 atoms): 66 to 148 s each on 16 vCPUs (AMD EPYC, Intel Xeon)."]}